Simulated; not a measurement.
{"formula": "AgBiNiTe3", "space_group": "Pnma", "property": "Bader charges", "method": {"name": "r²SCAN+rVV10, with Bader's analysis of the density", "program": "our DFT code", "known_error": "In our tests on over 100 crystals, our DFT code's and VASP's mean charges of an element differed by 0.01 e in the median, and by about 0.3 e at most, in perchlorates, where our DFT code's match a calculation with all the electrons."}, "notes": ["Sites are numbered by element in the order of the structure's list, and are given only where an element's atoms differ by 0.05 e or more.", "A Bader charge is not an oxidation state: in a salt it's usually smaller, and in an alloy it also counts how the atoms share the space.", "Our own script averages the atoms' charges, and gives any maximum of the density on a bond between two like atoms of a non-metal or metalloid to those atoms.", "Electrons between the atoms, as in an electride, count as an atom's unless the density has a maximum there.", "The values leave out spin–orbit coupling.", "The remaining notes are on the crystal's structure and ground state.", "r²SCAN+rVV10 puts Cu's and Ag's filled d levels too high, so such a compound's gap is typically 0.6 to 1.1 eV too narrow, and can close."], "structure": {"cell": {"a": 14.305, "b": 8.217, "c": 5.283}, "sites": [["Ag", "4c", 0.2355, 0.25, 0.4906], ["Bi", "4c", 0.4236, 0.25, 0.1673], ["Ni", "4a", 0, 0, 0], ["Te", "4c", 0.0606, 0.25, 0.77], ["Te", "8d", 0.15, 0.5157, 0.2427]], "relaxed_in": "r²SCAN+rVV10", "starting_structure": "a calculated one from the Open Quantum Materials Database"}, "values": {"mean_charges_e": {"Ag": 0.12, "Bi": 0.57, "Ni": -0.01, "Te": -0.23}, "charges_of_unlike_sites_e": {"Te1": -0.17, "Te2": -0.26}, "mean_basin_volumes_Å3": {"Ag": 20.7, "Bi": 27.5, "Ni": 13.9, "Te": 31.0}}, "ground_state": {"method": "r²SCAN+rVV10", "program": "our DFT code", "energy_above_hull_meV_per_atom": 84, "magnetic_order": "none"}, "notes_on_the_results": {"notes": ["The remaining notes are on the crystal's structure and ground state.", "The crystal's relaxation began in space group P2_12_12_1 with 24 atoms in the primitive cell, and ended within 0.03 Å of the higher symmetry of space group Pnma.", "Spin–orbit coupling takes the ground state's density of states at the Fermi level from 0.22 to 0.29 per eV per atom."]}, "run_times": {"this_property": ["Our DFT code, r²SCAN+rVV10 single point with Bader charges (24 atoms, 144 k-points): 1.9 min on 16 vCPUs (Intel Xeon)."]}}